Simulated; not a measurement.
{"formula": "HfNiIr2", "space_group": "P4/mmm", "property": "orbital make-up of the electronic states", "method": {"name": "r²SCAN, with Löwdin's projections of the states", "program": "our DFT code", "known_error": "In our tests on 61 crystals, our DFT code and VASP agreed within 0.05 eV on a centre and 1 point on a share nine times in ten, but another choice of orbitals often changes a share by 10 to 60% of itself, and typically moves a centre by 0.1 eV, or by 0.3 for an early metal's d and 0.7 for a metal's p."}, "notes": ["Our DFT code projects the states on free atoms' orbitals, made orthogonal by Löwdin's method, and our own script averages over energy, so counts and shares are approximate.", "A shell's centre is the mean energy of the middle 80% of its filled states, over all its element's atoms, and its marks are the means around their 10% and 90% points. Its count includes its share of the bonds, so a formally empty shell has one too.", "Energies are from the Fermi level, and states are counted down to −12 eV, or −17 for Hf 5d. A shell may have gaps between its marks, so its centre is a mean and needn't be a level. Weight in a distant band can pull a mark far out, and the centre too.", "Densities of states are of both spins, and are converged to about 5%, except beside narrow peaks and in dips. Those at the Fermi level are averaged over about 0.1 eV, so beside a steep edge they take in its tail.", "The rest of the states lies in shells that aren't named, such as most elements' outer s, or in no orbital, as between the atoms. Most metals' empty p shells aren't projected on, so their neighbours' counts and shares take in part of that weight.", "These states are calculated without spin–orbit coupling, which would split Hf 5d and Ir 5d."], "structure": {"cell": {"a": 3.919, "c": 3.786}, "sites": [["Hf", "1a", 0, 0, 0], ["Ni", "1c", 0.5, 0.5, 0], ["Ir", "2e", 0, 0.5, 0.5]], "relaxed_in": "r²SCAN", "starting_structure": "a calculated one from the Alexandria database"}, "values": {"filled_shells": {"Hf 5d": {"electrons_per_atom": 3.1, "centre_eV": -3.44, "lower_mark_eV": -5.8, "upper_mark_eV": -0.9}, "Ni 3d": {"electrons_per_atom": 8.7, "centre_eV": -1.99, "lower_mark_eV": -3.9, "upper_mark_eV": -0.9}, "Ir 5d": {"electrons_per_atom": 8.0, "centre_eV": -3.16, "lower_mark_eV": -5.3, "upper_mark_eV": -0.9}}, "states_at_the_fermi_level_per_eV_per_atom": 0.64, "mean_states_per_eV_per_atom_in_ranges_from_the_fermi_level": {"−1.5 to 0 eV": 1.18, "−0.3 to 0 eV": 0.57, "0 to 0.3 eV": 0.88, "0 to 1.5 eV": 0.36}, "shares_at_the_fermi_level_percent": {"Ir 5d": 59, "Ni 3d": 26, "Hf 5d": 6, "the rest": 9}, "states_at_the_fermi_level_per_eV_per_atom_of_its_element": {"Hf 5d": 0.16, "Ni 3d": 0.67, "Ir 5d": 0.75}}, "ground_state": {"method": "r²SCAN", "program": "our DFT code", "energy_above_hull_meV_per_atom": 13, "magnetic_order": "none"}, "notes_on_the_results": {"notes": ["Within 1.5 eV of the Fermi level the density of states, per eV and atom and averaged over about 0.1 eV, is highest (2.24) at −1.40 eV. Within 1.5 eV of the Fermi level it is lowest (0.078) at +1.10 eV."]}, "run_times": {"this_property": ["Our DFT code, r²SCAN single point with density of states (4 atoms, 9×9×9 k-mesh, 17×17×17 k-mesh for the density of states): 23 s on 4 vCPUs (AMD EPYC)."]}}